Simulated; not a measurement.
{"series": "Loss of X from Ti(OH)X3 as a radical, in the gas", "what_changes": "the ligand X", "about": "These values are gathered from the members' own records, and the series may have further members that aren't given here. A pair of members is compared in the methods that have both. The methods disagree on it if two put it in opposite orders, each by more than any stated margin, and it's otherwise too close to tell if one is within that margin. Signs are counted likewise. A percentage is null where the mean size is within the margin. Agreement between methods doesn't show that they're right.", "quantities": [{"quantity": "the reaction's enthalpy at 298 K, in kJ/mol", "methods_and_checks": ["Single points, in Gaussian bases, on PBE0-D3(BJ) structures, with shared vibrational and spin–orbit terms. CCSD(T) is in a triple-zeta basis, with MP2's correction to quadruple zeta. A member may never have been made. The check that follows covers only the members that are marked as within it. On 30 measured transition metals' bond enthalpies (nearly all to F, Cl or methyl, and none of them to Zr or Hf), ωB97M-V is off by a mean of 18 kJ/mol (4.8%), and passes the marks that were set beforehand."], "members": [{"member": "TiF3(OH) (X = F)", "note": "It's within the check.", "ωB97M-V": 543.2, "PBE0-D3(BJ)": 545.0, "r²SCAN-D4": 584.5, "ωB97M(2)": 553.4, "CCSD(T)": 553.3}, {"member": "TiCl3(OH) (X = Cl)", "note": "It's within the check.", "ωB97M-V": 360.8, "PBE0-D3(BJ)": 376.8, "r²SCAN-D4": 411.7, "ωB97M(2)": 381.0, "CCSD(T)": 377.8}, {"member": "Ti(NMe2)3(OH) (X = NMe2, dimethylamido)", "note": "ωB97M-V's reaction energy is 34 kJ/mol below CCSD(T)'s 351 (both electronic), so the main value is unsure.", "ωB97M-V": 306.3, "PBE0-D3(BJ)": 306.7, "r²SCAN-D4": 317.6, "ωB97M(2)": 331.7, "CCSD(T)": 339.8}, {"member": "Ti(OH)(OMe)3 (X = OMe, methoxo)", "note": "ωB97M-V's reaction energy is 28 kJ/mol below CCSD(T)'s 413 (both electronic), so the main value is unsure.", "ωB97M-V": 371.3, "PBE0-D3(BJ)": 371.9, "r²SCAN-D4": 394.2, "ωB97M(2)": 391.8, "CCSD(T)": 398.8}], "agreement": {"margin": 4.0, "all methods": {"on_each_member's_sign": {"agree": 4, "disagree": 0}, "on_each_pair's_order": {"agree": 5, "disagree": 1}}, "PBE0-D3(BJ) against ωB97M-V": {"on_each_member's_sign": {"agree": 4, "disagree": 0}, "on_each_pair's_order": {"agree": 5, "disagree": 1}, "mean_difference": 4.7, "mean_absolute_difference_as_percent_of_the_mean_size": 1.2, "mean_absolute_difference_in_changes_between_members_as_percent_of_their_mean_size": 6.7}, "r²SCAN-D4 against ωB97M-V": {"on_each_member's_sign": {"agree": 4, "disagree": 0}, "on_each_pair's_order": {"agree": 5, "disagree": 1}, "mean_difference": 31.6, "mean_absolute_difference_as_percent_of_the_mean_size": 8.0, "mean_absolute_difference_in_changes_between_members_as_percent_of_their_mean_size": 19.0}, "ωB97M(2) against ωB97M-V": {"on_each_member's_sign": {"agree": 4, "disagree": 0}, "on_each_pair's_order": {"agree": 6, "disagree": 0}, "mean_difference": 19.1, "mean_absolute_difference_as_percent_of_the_mean_size": 4.8, "mean_absolute_difference_in_changes_between_members_as_percent_of_their_mean_size": 6.4}, "CCSD(T) against ωB97M-V": {"on_each_member's_sign": {"agree": 4, "disagree": 0}, "on_each_pair's_order": {"agree": 6, "disagree": 0}, "mean_difference": 22.0, "mean_absolute_difference_as_percent_of_the_mean_size": 5.6, "mean_absolute_difference_in_changes_between_members_as_percent_of_their_mean_size": 11.2}}}, {"quantity": "the length of the bond that breaks, in Å", "methods_and_checks": ["Relaxed in PBE0-D3(BJ), in the DFT code. On 33 measured gas-phase bond lengths, PBE0-D3(BJ) is off by a mean of 0.009 Å (0.5%), and passes the marks that were set beforehand."], "members": [{"member": "TiF3(OH) (X = F)", "PBE0-D3(BJ)": 1.751}, {"member": "TiCl3(OH) (X = Cl)", "PBE0-D3(BJ)": 2.18}, {"member": "Ti(NMe2)3(OH) (X = NMe2, dimethylamido)", "PBE0-D3(BJ)": 1.894}, {"member": "Ti(OH)(OMe)3 (X = OMe, methoxo)", "PBE0-D3(BJ)": 1.785}]}]}